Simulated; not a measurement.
{"formula": "Mg5In5Sn2", "space_group": "C2/m", "property": "Mössbauer parameters", "of": {"nucleus": "119Sn"}, "method": {"name": "r²SCAN", "program": "dft", "known_error": "In our tests its isomer shifts missed 27 measured ones by 0.12 mm/s on average, and its splittings were typically a quarter off, and too large for tin(II)."}, "notes": ["The parameters are for atoms at rest. Velocities are for the γ ray of 23.87 keV. The splitting has the sign of eQVzz, for the excited level's tabulated quadrupole moment Q of −132 mb (Stone, IAEA, INDC(NDS)-0833, 2021).", "The isomer shift is against CaSnO₃ or SnO₂, from the density at the nucleus by a straight line that is fitted to the measured shifts of 27 sites. How well it ranks similar crystals hasn't been tested.", "Spin–orbit coupling is left out, which can move the gradients at and beside In and Sn. In our tests it moved some heavy elements' by next to nothing, and Bi's in Bi₂Se₃ by over half."], "values": {"sites": {"Sn": {"isomer_shift_mm_per_s": 2.43, "quadrupole_splitting_mm_per_s": -0.88, "Vzz_1e21_V_per_m2": 10.3, "asymmetry": 0.46, "Vzz_axis": "along a"}}}, "structure": {"cell": {"a": 14.542, "b": 4.399, "c": 10.133, "beta": 118.84}, "sites": [["Mg", "2a", 0, 0, 0], ["Mg", "4i", 0.0824, 0, 0.7501], ["Mg", "4i", 0.1668, 0, 0.4979], ["In", "2d", 0, 0.5, 0.5], ["In", "4i", 0.2565, 0, 0.2544], ["In", "4i", 0.334, 0, 0.9937], ["Sn", "4i", 0.4188, 0, 0.7435]], "relaxed_in": "r²SCAN", "starting_structure": "a calculated one from the Alexandria database"}, "ground_state": {"method": "r²SCAN", "program": "dft", "energy_above_hull_meV_per_atom": 78, "magnetic_order": "none"}, "notes_on_the_results": {"notes": ["At Sn, a coarser mesh of k-points changes the quadrupole splitting by 0.05 mm/s.", "By Löwdin's projections, Sn's valence shell holds 1.66 s and 3.21 p electrons, of which the p orbital along the axis of Vzz holds 0.90 electrons, and the two across it 1.16 each on average. These counts move charge from anions to cations, so they compare only between sites with like neighbours, and to about 0.03 electron. In our tests such counts followed large changes of a gradient, but not always those of about 10%. In a few test crystals an s electron was worth about +3.6 mm/s of shift, and a p electron −0.4."]}, "run_times": {"this_property": ["r²SCAN single point with electric field gradients, 2 runs (12 atoms): 12 s (300 k-points) and 28 s (735 k-points) on 16 vCPUs (AMD EPYC).", "r²SCAN single point (12 atoms, 300 k-points): 17 s on 16 vCPUs (AMD EPYC).", "Together these used 15 vCPU-minutes."]}}